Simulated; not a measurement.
{"material": "amorphous Zn₀.₇Hf₀.₃O₁.₃ on 4H-SiC", "family": "amorphous insulators on GaN and silicon carbide", "design": {"channel": "4H-SiC", "host": "Zn", "guest": "Hf", "share": 0.3, "nitrogen": 0}, "what": "one cell of amorphous Zn₀.₇Hf₀.₃O₁.₃", "formula": "Hf16Zn37O69", "method": "Quenched from the melt with the learned potential PET-MAD, which also gave the vibrations, and relaxed with its cell in r²SCAN (our DFT code). The gap with vibrations is from one snapshot, so its difference from the gap at rest is noisy. A gap is at Γ. It passes over one filled level for every 20 anions, and up to as many empty ones that are spread over fewer than ten atoms. The optical permittivity is from r²SCAN in VASP.", "check_against_measurements": {"summary": "Barriers for holes were compared with 18 photoemission values from three groups, mostly of simple oxides on GaN. A change of insulator within one group's values was 0.63 eV off, against 1.03 eV for predicting no change, but among the metal oxides alone it was hardly better than predicting no change. Barriers for electrons failed the same check (1.6 eV off, no better than no change), and oxynitrides, the interface's own dipole and the other properties are unchecked.", "properties": {"barrier for holes": {"bar": "missed, with an error in a change of 0.63 eV, where 0.5 was allowed and predicting no change gives 1.03", "least_change_taken_as_resolved": "0.65 eV"}}, "failed": {"barrier for electrons": "an error in a change of 1.63 eV, against a bar of 0.50 and 1.60 for predicting no change"}}, "known_limit": "Against 12 measured cases on GaN and SiC, ten of this method's conduction edges were within about 0.8 eV, as often high as low. MgO's was about 3 eV too low, and that of an oxide of Al and Ti 1.5 eV too high. So a change in the barrier for electrons between insulators was no better than predicting none.", "caveats": ["By our own rule, a cell is partly crystallised if its cations' strongest Bragg peak is over half a perfect crystal's. Glassy ones have 0.15 to 0.4 of it, and some lie between.", "The hybrid's gaps of these glasses can miss those of real films by about 2 eV either way. Silica's is 9.9 eV against a measured 8.9 (Afanas'ev and Stesmans, 2000), and MgO's barriers on GaN are 2.3 eV for holes and 0.1 for electrons, against a measured 1.2 and 2.8 (Supardan and colleagues, 2019)."], "quench_ps": 15.0, "partly_crystallised": false, "density_g_cm3": 7.029, "optical_permittivity_zz": 4.117, "gap_ev": {"r2scan": 2.461, "hse06": 3.657, "dielectric_dependent_pbe0": 4.321, "dielectric_dependent_pbe0_with_vibrations": 4.296}, "cations": {"Hf": {"anions_around": 6.0, "median_bond_angstrom": 2.084}, "Zn": {"anions_around": 4.135, "median_bond_angstrom": 1.998}}, "largest_force_left_ev_angstrom": 0.029, "structure_from_learned_potential": {"lattice_angstrom": [[11.484, 0.0, 0.0], [0.0, 11.484, 0.0], [0.0, 0.0, 11.484]], "sites_fractional": [["Zn", 0.2931, 0.3042, 0.2449], ["O", 0.6958, 0.5325, 0.6338], ["O", 0.6704, 0.3094, 0.2414], ["O", 0.9334, 0.3435, 0.1731], ["Zn", 0.1563, 0.6313, 0.4135], ["Hf", 0.2022, 0.5296, 0.1559], ["O", 0.4847, 0.7381, 0.8921], ["Zn", 0.4912, 0.4543, 0.1774], ["Zn", 0.1146, 0.9759, 0.6099], ["Zn", 0.8563, 0.9113, 0.7253], ["Zn", 0.9104, 0.5257, 0.1393], ["O", 0.196, 0.7621, 0.7543], ["O", 0.9073, 0.6038, 0.589], ["O", 0.0394, 0.0286, 0.4621], ["Zn", 0.6528, 0.6123, 0.2501], ["Zn", 0.0676, 0.9781, 0.8743], ["Zn", 0.5043, 0.0725, 0.9143], ["O", 0.4414, 0.8503, 0.6372], ["Hf", 0.1415, 0.0835, 0.3179], ["Zn", 0.2549, 0.449, 0.9331], ["O", 0.8831, 0.9274, 0.1356], ["Zn", 0.6372, 0.5732, 0.4838], ["O", 0.1852, 0.2392, 0.3885], ["O", 0.9358, 0.6981, 0.1333], ["O", 0.9556, 0.6582, 0.8361], ["Zn", 0.8919, 0.115, 0.5229], ["O", 0.4952, 0.0864, 0.1118], ["Zn", 0.4753, 0.5978, 0.8101], ["O", 0.3161, 0.6944, 0.4318], ["O", 0.5885, 0.4816, 0.8527], ["Zn", 0.7618, 0.6897, 0.6388], ["O", 0.9461, 0.4179, 0.4473], ["O", 0.3667, 0.4067, 0.8146], ["Zn", 0.4455, 0.6929, 0.0497], ["O", 0.7977, 0.1451, 0.0954], ["O", 0.8872, 0.1785, 0.8755], ["O", 0.1112, 0.5072, 0.3065], ["O", 0.4991, 0.3272, 0.0755], ["O", 0.8054, 0.5372, 0.2849], ["Hf", 0.621, 0.2064, 0.1064], ["Zn", 0.2482, 0.1864, 0.0205], ["O", 0.2395, 0.8886, 0.5415], ["O", 0.0684, 0.5378, 0.0465], ["Zn", 0.3756, 0.5316, 0.4099], ["Zn", 0.5699, 0.3371, 0.4051], ["Zn", 0.2794, 0.1604, 0.7461], ["Zn", 0.9305, 0.7663, 0.9654], ["Hf", 0.3151, 0.8272, 0.2886], ["Hf", 0.3974, 0.9713, 0.5112], ["Zn", 0.6876, 0.56, 0.973], ["O", 0.0146, 0.7265, 0.3892], ["O", 0.1827, 0.2984, 0.7014], ["O", 0.352, 0.1455, 0.8937], ["O", 0.3904, 0.5895, 0.6656], ["Hf", 0.258, 0.4605, 0.6818], ["O", 0.5796, 0.0724, 0.7507], ["O", 0.7257, 0.3803, 0.4637], ["Zn", 0.409, 0.1076, 0.2503], ["Hf", 0.8317, 0.0477, 0.2601], ["O", 0.1022, 0.843, 0.9775], ["O", 0.8457, 0.1823, 0.373], ["O", 0.9016, 0.9242, 0.8854], ["O", 0.806, 0.0555, 0.6587], ["Hf", 0.0409, 0.6803, 0.6895], ["Hf", 0.7375, 0.1636, 0.7836], ["O", 0.7237, 0.3042, 0.6961], ["Hf", 0.8254, 0.3486, 0.3174], ["Zn", 0.9143, 0.5916, 0.4079], ["O", 0.9443, 0.4162, 0.746], ["O", 0.8223, 0.9319, 0.3951], ["O", 0.0892, 0.1003, 0.0008], ["O", 0.2181, 0.696, 0.2191], ["Zn", 0.7946, 0.9896, 0.9959], ["O", 0.9874, 0.8415, 0.6333], ["Zn", 0.0562, 0.76, 0.2239], ["O", 0.2378, 0.3625, 0.0761], ["Zn", 0.7898, 0.7779, 0.1444], ["Hf", 0.9812, 0.4916, 0.9016], ["O", 0.2964, 0.6082, 0.0081], ["Zn", 0.1102, 0.3826, 0.4225], ["Zn", 0.4967, 0.347, 0.9108], ["O", 0.5033, 0.3207, 0.5758], ["O", 0.1654, 0.6063, 0.5881], ["Zn", 0.3396, 0.2649, 0.4905], ["O", 0.149, 0.5266, 0.806], ["Hf", 0.6464, 0.881, 0.3932], ["Hf", 0.3072, 0.739, 0.6189], ["O", 0.6293, 0.9554, 0.9762], ["Hf", 0.023, 0.2477, 0.7608], ["O", 0.6863, 0.7376, 0.4861], ["Hf", 0.9611, 0.2176, 0.05], ["O", 0.2521, 0.1474, 0.1843], ["O", 0.1081, 0.0772, 0.7431], ["O", 0.6595, 0.0163, 0.2563], ["O", 0.8337, 0.4786, 0.9895], ["Zn", 0.5965, 0.9202, 0.6714], ["O", 0.4367, 0.2455, 0.3466], ["O", 0.0044, 0.1119, 0.2105], ["Zn", 0.0615, 0.9586, 0.1022], ["O", 0.657, 0.783, 0.2424], ["O", 0.3432, 0.4683, 0.2536], ["O", 0.3558, 0.1234, 0.5946], ["O", 0.4162, 0.8287, 0.151], ["Zn", 0.9617, 0.867, 0.4601], ["O", 0.7113, 0.817, 0.7328], ["O", 0.6284, 0.2124, 0.9261], ["O", 0.5415, 0.5176, 0.3644], ["Hf", 0.843, 0.4124, 0.5992], ["O", 0.5772, 0.0099, 0.5165], ["O", 0.3127, 0.0091, 0.355], ["Zn", 0.5361, 0.1628, 0.6126], ["O", 0.4684, 0.8603, 0.3835], ["Zn", 0.5604, 0.9218, 0.1353], ["O", 0.7519, 0.7228, 0.9853], ["Zn", 0.2084, 0.7253, 0.9241], ["O", 0.1472, 0.9103, 0.2464], ["Zn", 0.5881, 0.4129, 0.692], ["Zn", 0.6389, 0.8028, 0.8924], ["O", 0.9368, 0.2505, 0.6114], ["O", 0.2753, 0.4242, 0.5051], ["O", 0.5696, 0.5825, 0.1045], ["O", 0.0447, 0.3228, 0.9291]]}, "structure_after_r2scan": {"lattice_angstrom": [[11.478, 0.155, 0.139], [0.155, 11.498, 0.064], [0.139, 0.064, 11.422]], "sites_fractional": [["Zn", 0.3432, 0.3066, 0.1966], ["O", 0.6875, 0.5367, 0.6416], ["O", 0.664, 0.3186, 0.2421], ["O", 0.9303, 0.3478, 0.1739], ["Zn", 0.1572, 0.6245, 0.413], ["Hf", 0.2101, 0.5281, 0.1524], ["O", 0.4934, 0.7456, 0.8943], ["Zn", 0.5287, 0.4477, 0.1893], ["Zn", 0.1069, 0.9762, 0.6055], ["Zn", 0.8517, 0.9144, 0.7247], ["Zn", 0.9142, 0.5289, 0.1386], ["O", 0.1899, 0.7581, 0.7502], ["O", 0.9004, 0.6066, 0.5879], ["O", 0.0281, 0.0243, 0.458], ["Zn", 0.6494, 0.6294, 0.253], ["Zn", 0.0666, 0.9771, 0.8719], ["Zn", 0.5001, 0.074, 0.9216], ["O", 0.437, 0.845, 0.6379], ["Hf", 0.1385, 0.0898, 0.318], ["Zn", 0.271, 0.449, 0.9245], ["O", 0.8859, 0.9319, 0.1386], ["Zn", 0.637, 0.563, 0.4854], ["O", 0.1675, 0.2238, 0.4189], ["O", 0.9391, 0.6996, 0.1349], ["O", 0.9637, 0.657, 0.8355], ["Zn", 0.8904, 0.1217, 0.5248], ["O", 0.4864, 0.0754, 0.1137], ["Zn", 0.4841, 0.6094, 0.8089], ["O", 0.3165, 0.6919, 0.4287], ["O", 0.5852, 0.485, 0.8644], ["Zn", 0.7513, 0.6929, 0.6341], ["O", 0.9408, 0.4215, 0.4449], ["O", 0.3812, 0.3853, 0.806], ["Zn", 0.4473, 0.6862, 0.049], ["O", 0.7979, 0.149, 0.0976], ["O", 0.8847, 0.1816, 0.8762], ["O", 0.1179, 0.5027, 0.3047], ["O", 0.4911, 0.3154, 0.0918], ["O", 0.8012, 0.5456, 0.2846], ["Hf", 0.62, 0.189, 0.1249], ["Zn", 0.2387, 0.1815, 0.0196], ["O", 0.2359, 0.8848, 0.5414], ["O", 0.0738, 0.5368, 0.0464], ["Zn", 0.3746, 0.5267, 0.3982], ["Zn", 0.5674, 0.3309, 0.4136], ["Zn", 0.2787, 0.1561, 0.7478], ["Zn", 0.9356, 0.766, 0.9632], ["Hf", 0.3111, 0.8245, 0.289], ["Hf", 0.3912, 0.9677, 0.5126], ["Zn", 0.6947, 0.5626, 0.9725], ["O", 0.0147, 0.7232, 0.3897], ["O", 0.1846, 0.2953, 0.7], ["O", 0.3423, 0.1287, 0.896], ["O", 0.3938, 0.5864, 0.672], ["Hf", 0.2697, 0.4503, 0.6786], ["O", 0.577, 0.0759, 0.7553], ["O", 0.7206, 0.3896, 0.4681], ["Zn", 0.4024, 0.0988, 0.256], ["Hf", 0.834, 0.0528, 0.2651], ["O", 0.1029, 0.8419, 0.9758], ["O", 0.8397, 0.1898, 0.3755], ["O", 0.902, 0.9244, 0.8832], ["O", 0.8045, 0.0627, 0.6626], ["Hf", 0.0366, 0.6806, 0.6819], ["Hf", 0.7336, 0.1675, 0.7894], ["O", 0.7229, 0.3124, 0.7067], ["Hf", 0.8207, 0.3564, 0.3187], ["Zn", 0.9095, 0.5957, 0.4056], ["O", 0.9512, 0.4217, 0.7426], ["O", 0.8155, 0.9302, 0.3929], ["O", 0.0856, 0.0969, 0.0007], ["O", 0.2186, 0.6939, 0.2175], ["Zn", 0.799, 0.9939, 0.9987], ["O", 0.9832, 0.8423, 0.6299], ["Zn", 0.0581, 0.7598, 0.2228], ["O", 0.2426, 0.3624, 0.0647], ["Zn", 0.7949, 0.7838, 0.1442], ["Hf", 0.9921, 0.4898, 0.9013], ["O", 0.3027, 0.6073, 0.0005], ["Zn", 0.1057, 0.3757, 0.4141], ["Zn", 0.5041, 0.3474, 0.9245], ["O", 0.5042, 0.3204, 0.5788], ["O", 0.1673, 0.603, 0.5865], ["Zn", 0.3263, 0.2568, 0.4792], ["O", 0.1615, 0.5169, 0.8063], ["Hf", 0.6422, 0.8837, 0.3952], ["Hf", 0.3058, 0.733, 0.6164], ["O", 0.6353, 0.9584, 0.9778], ["Hf", 0.0229, 0.248, 0.7578], ["O", 0.6798, 0.7343, 0.4773], ["Hf", 0.9582, 0.2201, 0.0504], ["O", 0.2492, 0.1606, 0.19], ["O", 0.1053, 0.0762, 0.7391], ["O", 0.6596, 0.0463, 0.256], ["O", 0.8412, 0.48, 0.988], ["Zn", 0.5842, 0.9215, 0.6798], ["O", 0.4384, 0.2405, 0.3443], ["O", 0.0014, 0.1189, 0.2112], ["Zn", 0.064, 0.9566, 0.1021], ["O", 0.6539, 0.8019, 0.2341], ["O", 0.3585, 0.4729, 0.2374], ["O", 0.3556, 0.1217, 0.5937], ["O", 0.413, 0.8214, 0.1499], ["Zn", 0.9595, 0.8664, 0.4554], ["O", 0.7095, 0.8215, 0.7298], ["O", 0.6255, 0.2079, 0.9397], ["O", 0.5426, 0.5236, 0.3619], ["Hf", 0.8414, 0.4177, 0.6043], ["O", 0.5722, 0.005, 0.5196], ["O", 0.3033, 0.007, 0.3583], ["Zn", 0.5277, 0.1615, 0.6166], ["O", 0.4659, 0.8649, 0.3792], ["Zn", 0.5545, 0.9128, 0.129], ["O", 0.7599, 0.7239, 0.9865], ["Zn", 0.2082, 0.7221, 0.9187], ["O", 0.1451, 0.9113, 0.2471], ["Zn", 0.5793, 0.414, 0.6991], ["Zn", 0.6472, 0.8063, 0.8955], ["O", 0.9341, 0.255, 0.6114], ["O", 0.2804, 0.4218, 0.4997], ["O", 0.5785, 0.5851, 0.107], ["O", 0.0467, 0.318, 0.9267]]}, "run_times": ["r²SCAN and HSE06 on the channel's crystal in our DFT code (8 atoms): 8 s on 16 vCPUs (Intel Xeon).", "melt, quench and vibrations of the glass with PET-MAD, 6 runs (122 atoms): 1,444 to 3,245 s each on 4 vCPUs (AMD EPYC, Intel Xeon).", "r²SCAN relaxation of the glass in our DFT code, 6 runs (122 atoms): 225 to 778 s each on 16 vCPUs (Intel Xeon).", "levels of the glass in our DFT code, once with HSE06 and twice with dielectric-dependent PBE0, 6 runs (122 atoms): 836 to 1,852 s each on 16 vCPUs (Intel Xeon).", "melt and quench of the insulator on the channel with PET-MAD, 10 runs (295 atoms): 1,008 to 1,310 s each on 16 vCPUs (AMD EPYC, Intel Xeon).", "r²SCAN relaxation of the stack in our DFT code, 10 runs (391 atoms): 294 to 875 s each on 16 vCPUs (Intel Xeon)."]}